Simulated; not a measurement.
{"formula": "SnVSbO6", "space_group": "P4_2nm", "property": "effective masses", "method": {"name": "r²SCAN+U without spin–orbit coupling or phonons, as the bare bands' conductivity masses, averaged over each edge's carriers at 300 K", "program": "The DFT code and BoltzTraP2 26.3.1"}, "notes": ["A carrier's mass is the harmonic mean over directions.", "The distance to the next band is the least at one k-point, among the states within 0.1 eV of the edge.", "The masses are averaged over magnetic domains.", "The moments are held in their order, which a real crystal may have lost at 300 K. Another order, even of nearly the same energy, can halve or double a heavy mass.", "Values are capped at 50 mₑ. A heavier mass is only rough, and the interpolation's noise can make it far too light.", "These masses can depend strongly on the U, and with the same U two codes differed by a quarter in one of our tests. Real carriers in such a crystal may hop as small polarons, which are left out.", "The remaining notes are on the crystal's structure and ground state.", "In our tests on oxides, the gap in r²SCAN with a U missed measured ones by 0.5 eV on average, and was about as often too wide as too narrow.", "r²SCAN+U can choose the wrong magnetic order, or give one to a crystal that really has none."], "caution": "Some of these results are doubtful; see the notes after them.", "values": {"electron_mass_mₑ": 0.36, "electron_masses_by_direction_mₑ": {"in the ab plane": 0.37, "along c": 0.34}, "electron_density_of_states_mass_mₑ": 0.35, "effective_density_of_conduction_states_at_300_K_per_cm3": 5.2e+18, "distance_to_the_next_conduction_band_of_its_spin_eV": 0.3, "hole_mass_mₑ": 10, "hole_masses_by_direction_mₑ": {"in the ab plane": 7.2, "along c": "over 50"}, "hole_density_of_states_mass_mₑ": 11, "effective_density_of_valence_states_at_300_K_per_cm3": 9.5e+20, "distance_to_the_next_valence_band_of_its_spin_eV": 0.0}, "structure": {"cell": {"a": 4.664, "c": 9.41}, "sites": [["Sn", "2a", 0, 0, 0], ["V", "2a", 0, 0, 0.3321], ["Sb", "2a", 0, 0, 0.6656], ["O", "4c", 0.1899, 0.1899, 0.5017], ["O", "4c", 0.1969, 0.1969, 0.8279], ["O", "4c", 0.1989, 0.1989, 0.1678]], "relaxed_in": "r²SCAN+U (U = 1 eV on V)", "starting_structure": "a guess, made by putting other elements into another crystal's structure, and relaxing or resizing it with learned potentials"}, "ground_state": {"method": "r²SCAN+U", "program": "dft", "energy_above_hull_meV_per_atom": 0, "magnetic_order": "antiferromagnetic"}, "notes_on_the_results": {"notes": ["Holes: 7.15 mₑ in the ab plane and 110 along c, with a harmonic mean of 10.4. Their density-of-states mass, with all bands and valleys, is 11.3 mₑ. At the edge's own wavevector, the next band of its spin lies 0.03 eV lower. Among the states within 0.1 eV of the edge, that vertical distance falls to zero.", "The gap of these bands, 1.34 eV, is well under HSE06's, 2.49, but HSE06 can overstate the gaps of such compounds, so either may be the nearer.", "The magnetic cell is twice as large as the crystal's primitive cell. That folds the bands, so the next band can be the same one, brought from another wavevector."], "on_the_method": {"known_error": "We have no test on magnets or on bands as narrow as its holes', whose masses depend strongly on the functional and the U, and whose real carriers often hop as small polarons."}}, "run_times": {"this_property": ["r²SCAN+U single point with band energies, 6 runs (36 atoms, 96 k-points, spin-polarised): from 87 s (bands at 42 k-points) to 6.6 min (bands at 320 k-points) on 16 vCPUs (AMD EPYC), summing to 21 min.", "BoltzTraP2, band interpolation and Boltzmann transport (36 atoms, 10 bands, 330 irreducible k-points): 21 s on 4 vCPUs (AMD EPYC).", "Together these used 5.6 vCPU-hours."]}}